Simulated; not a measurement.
{"material": "amorphous Y₀.₆Hf₀.₄O₁.₇ on Ge", "family": "amorphous insulators on silicon, germanium and other cubic channels", "design": {"channel": "Ge", "host": "Y", "guest": "Hf", "share": 0.4, "nitrogen": 0}, "what": "one periodic stack of amorphous Y₀.₆Hf₀.₄O₁.₇ and Ge(001), with two interfaces", "formula": "Hf17Y26Ge88O89", "method": "A stack is periodic, with two abrupt interfaces on Ge(001), and has no native oxide, interlayer, hydrogen or fixed charge. The insulator has just enough extra anions to take the electrons of the faces' cut bonds. The insulator was melted and quenched between the faces by the learned potential PET-MAD, with every mass set to 25 u, under restraints that keep the channel whole, its back bonds free of anions, the anions apart and the film unpolarised. Then r²SCAN relaxed it for up to about eight steps at one k-point, with the channel's inner planes held, and lined up the two sides by the potentials at their atoms. The insulator's edges are medians over 6 cells of the glass alone, which PET-MAD quenched and r²SCAN relaxed. They are from PBE0 with 1/ε∞ of exact exchange, in one snapshot of PET-MAD's zero-point and 300 K vibrations. The channel's edges are HSE06's at r²SCAN's lattice, with the valence edge raised as spin–orbit coupling raises r²SCAN's. The code is our DFT code, but for the channel's lattice and spin–orbit shift and the glass's ε∞, which are VASP's.", "check_against_measurements": {"summary": "This method failed its check, against internal photoemission from one group on 12 channels and photoemission from seven groups on silicon. Between channels, a change in the insulator's conduction edge over the channel's valence edge was 0.68 eV off (root mean square), where 0.5 was allowed and predicting no change gives 0.70. A change of insulator was 0.69 eV off for electrons, against 0.64, and 0.87 for holes, against 0.92. Without silica, both were about twice as far off as predicting no change. Against internal photoemission, the conduction edges of insulators other than silica lay 0.5 eV too low on silicon, on average, and 0.5 eV too high on germanium. Barriers for holes were 0.7 eV too high on average, and Al₂O₃'s and HfO₂'s on silicon 0.9 to 2.3 eV too high. Nine of the alloy channels weren't compared, SiGe among them. The channel's gap, which the barrier for electrons subtracts, is unchecked, as are the density, the permittivity and the bonds.", "properties": {}}, "caveats": ["The potential feels no long-range field, and it sets where the ions near the interface end up, and so the interface's dipole. Melting eight pairs again in r²SCAN moved their mean barriers by up to 0.7 eV, and the standard errors leave that out.", "A stack has a gap if r²SCAN gives it over 0.3 eV at its one k-point. The others are averaged in, and the mean is unsound if they are the majority.", "By our own rule, a cell is partly crystallised if its cations' strongest Bragg peak is over half a perfect crystal's. Glassy ones have 0.15 to 0.4 of it, and some lie between.", "The hybrid's gaps of these glasses can miss those of real films by about 2 eV either way. Silica's is 9.9 eV against a measured 8.9 (Afanas'ev and Stesmans, 2000)."], "this_stack": {"electron_barrier_ev": 2.813, "hole_barrier_ev": 2.565, "r2scan_gap_at_one_k_point_ev": 0.449}, "mean_of_all_stacks": {"electron_barrier_ev": 2.687, "hole_barrier_ev": 2.691, "percent_with_a_gap": 90.0}, "partly_crystallised": false, "strongest_bragg_peak_of_the_cations": 0.355, "mean_atom_of_the_channel_faces": {"bonds_to_insulator_anions": 2.0, "bonds_to_insulator_cations": 0.0, "bonds_along_the_face": 0.0, "share_with_under_four_bonds": 0.062}, "largest_force_left_ev_angstrom": 0.108, "quench_ps": 13.8, "structure_from_learned_potential": {"lattice_angstrom": [[11.361, 0.0, 0.0], [0.0, 11.361, 0.0], [0.0, 0.0, 31.519]], "sites_fractional": [["Ge", 0.9877, 0.9788, 0.4503], ["Ge", 0.2848, 0.2677, 0.4469], ["Ge", 0.9924, 0.479, 0.4491], ["Ge", 0.2521, 0.7745, 0.4575], ["Ge", 0.4763, 0.971, 0.4468], ["Ge", 0.769, 0.2692, 0.4526], ["Ge", 0.4908, 0.4936, 0.4592], ["Ge", 0.7717, 0.7674, 0.4523], ["Ge", 0.1296, 0.3671, 0.4049], ["Ge", 0.3807, 0.1209, 0.4021], ["Ge", 0.1247, 0.8727, 0.4047], ["Ge", 0.3672, 0.6244, 0.4118], ["Ge", 0.6201, 0.3792, 0.4088], ["Ge", 0.8774, 0.125, 0.4078], ["Ge", 0.6222, 0.8625, 0.4055], ["Ge", 0.8808, 0.6264, 0.4067], ["Ge", 0.9995, 0.2465, 0.3608], ["Ge", 0.2474, 0.0, 0.3603], ["Ge", 0.0017, 0.749, 0.3603], ["Ge", 0.2488, 0.5022, 0.3622], ["Ge", 0.5052, 0.2508, 0.3605], ["Ge", 0.7475, 0.9994, 0.3629], ["Ge", 0.4935, 0.7417, 0.3619], ["Ge", 0.7502, 0.5004, 0.3628], ["Ge", 0.125, 0.125, 0.3154], ["Ge", 0.375, 0.375, 0.3154], ["Ge", 0.125, 0.625, 0.3154], ["Ge", 0.375, 0.875, 0.3154], ["Ge", 0.625, 0.125, 0.3154], ["Ge", 0.875, 0.375, 0.3154], ["Ge", 0.625, 0.625, 0.3154], ["Ge", 0.875, 0.875, 0.3154], ["Ge", 0.0, 0.0, 0.2703], ["Ge", 0.25, 0.25, 0.2703], ["Ge", 0.0, 0.5, 0.2703], ["Ge", 0.25, 0.75, 0.2703], ["Ge", 0.5, 0.0, 0.2703], ["Ge", 0.75, 0.25, 0.2703], ["Ge", 0.5, 0.5, 0.2703], ["Ge", 0.75, 0.75, 0.2703], ["Ge", 0.125, 0.375, 0.2253], ["Ge", 0.375, 0.125, 0.2253], ["Ge", 0.125, 0.875, 0.2253], ["Ge", 0.375, 0.625, 0.2253], ["Ge", 0.625, 0.375, 0.2253], ["Ge", 0.875, 0.125, 0.2253], ["Ge", 0.625, 0.875, 0.2253], ["Ge", 0.875, 0.625, 0.2253], ["Ge", 0.0, 0.25, 0.1802], ["Ge", 0.25, 0.0, 0.1802], ["Ge", 0.0, 0.75, 0.1802], ["Ge", 0.25, 0.5, 0.1802], ["Ge", 0.5, 0.25, 0.1802], ["Ge", 0.75, 0.0, 0.1802], ["Ge", 0.5, 0.75, 0.1802], ["Ge", 0.75, 0.5, 0.1802], ["Ge", 0.125, 0.125, 0.1352], ["Ge", 0.375, 0.375, 0.1352], ["Ge", 0.125, 0.625, 0.1352], ["Ge", 0.375, 0.875, 0.1352], ["Ge", 0.625, 0.125, 0.1352], ["Ge", 0.875, 0.375, 0.1352], ["Ge", 0.625, 0.625, 0.1352], ["Ge", 0.875, 0.875, 0.1352], ["Ge", 0.9993, 0.0056, 0.0913], ["Ge", 0.2551, 0.2475, 0.0889], ["Ge", 0.0037, 0.4963, 0.0865], ["Ge", 0.254, 0.7471, 0.0879], ["Ge", 0.5027, 0.9989, 0.0872], ["Ge", 0.7531, 0.2503, 0.0886], ["Ge", 0.4946, 0.5062, 0.0897], ["Ge", 0.7498, 0.7518, 0.088], ["Ge", 0.1332, 0.3667, 0.0412], ["Ge", 0.3887, 0.1355, 0.0415], ["Ge", 0.1308, 0.887, 0.0489], ["Ge", 0.3828, 0.6306, 0.0386], ["Ge", 0.6215, 0.3788, 0.0477], ["Ge", 0.8915, 0.1369, 0.0427], ["Ge", 0.619, 0.868, 0.0397], ["Ge", 0.8851, 0.6339, 0.0422], ["Ge", 0.0435, 0.222, 0.9893], ["Ge", 0.2491, 0.0149, 0.0024], ["Ge", 0.9921, 0.7905, 0.0013], ["Ge", 0.2733, 0.4764, 0.9975], ["Ge", 0.5011, 0.2787, 0.9928], ["Ge", 0.7725, 0.9956, 0.0039], ["Ge", 0.5179, 0.7298, 0.9785], ["Ge", 0.7361, 0.5155, 0.0049], ["O", 0.7244, 0.3786, 0.8798], ["O", 0.5129, 0.1989, 0.5541], ["O", 0.1531, 0.3458, 0.6621], ["O", 0.8642, 0.889, 0.4653], ["Y", 0.0637, 0.763, 0.6597], ["O", 0.9653, 0.9301, 0.6666], ["Hf", 0.3188, 0.9594, 0.7442], ["O", 0.3847, 0.3763, 0.4659], ["O", 0.6986, 0.8801, 0.851], ["O", 0.3872, 0.6177, 0.8311], ["Hf", 0.5856, 0.8532, 0.8016], ["O", 0.6795, 0.8759, 0.6761], ["Y", 0.0948, 0.6165, 0.5507], ["O", 0.9366, 0.7435, 0.7182], ["O", 0.1669, 0.8846, 0.7117], ["O", 0.2038, 0.5128, 0.9506], ["O", 0.0408, 0.4909, 0.5011], ["O", 0.5827, 0.8481, 0.9431], ["Y", 0.783, 0.2423, 0.9256], ["Hf", 0.3071, 0.7764, 0.8279], ["O", 0.2232, 0.925, 0.8005], ["O", 0.5749, 0.2656, 0.9428], ["O", 0.98, 0.3323, 0.5804], ["O", 0.2145, 0.8164, 0.6182], ["O", 0.9809, 0.0277, 0.7484], ["O", 0.1434, 0.4466, 0.7543], ["O", 0.1609, 0.6872, 0.8639], ["O", 0.4613, 0.8494, 0.8503], ["Hf", 0.4817, 0.2427, 0.7721], ["O", 0.0933, 0.1919, 0.8303], ["Y", 0.335, 0.2559, 0.6626], ["O", 0.9721, 0.1848, 0.6689], ["Hf", 0.0791, 0.8195, 0.8964], ["O", 0.0839, 0.7795, 0.957], ["O", 0.8538, 0.2355, 0.7728], ["Y", 0.6715, 0.0794, 0.5372], ["O", 0.7475, 0.7135, 0.5034], ["O", 0.0577, 0.0063, 0.4971], ["O", 0.2038, 0.4302, 0.8603], ["O", 0.6295, 0.6076, 0.9717], ["O", 0.2508, 0.2547, 0.5901], ["Y", 0.2014, 0.2661, 0.7734], ["O", 0.4164, 0.7037, 0.9354], ["O", 0.4732, 0.6303, 0.6822], ["O", 0.2406, 0.562, 0.5828], ["O", 0.7706, 0.089, 0.6909], ["O", 0.7532, 0.0586, 0.9514], ["Y", 0.3297, 0.6533, 0.6288], ["O", 0.4746, 0.7897, 0.6174], ["Hf", 0.0842, 0.2227, 0.6146], ["Hf", 0.8697, 0.4011, 0.5404], ["Hf", 0.8129, 0.2513, 0.7092], ["O", 0.3654, 0.8787, 0.4693], ["O", 0.1763, 0.7548, 0.5057], ["Hf", 0.0799, 0.0473, 0.6956], ["O", 0.9903, 0.7833, 0.5745], ["O", 0.5497, 0.0328, 0.4885], ["Y", 0.5631, 0.5195, 0.8191], ["O", 0.2021, 0.0968, 0.6499], ["Hf", 0.3424, 0.1722, 0.5469], ["O", 0.388, 0.3797, 0.9762], ["Y", 0.569, 0.4492, 0.6983], ["Y", 0.8293, 0.5855, 0.7423], ["Y", 0.9347, 0.0624, 0.818], ["Hf", 0.0886, 0.4795, 0.6921], ["Y", 0.3151, 0.5643, 0.898], ["O", 0.7258, 0.1458, 0.5977], ["O", 0.051, 0.9763, 0.869], ["Hf", 0.0976, 0.3037, 0.8811], ["O", 0.2611, 0.8758, 0.8855], ["Y", 0.057, 0.8118, 0.7685], ["O", 0.8343, 0.1812, 0.8615], ["Hf", 0.6409, 0.4977, 0.9149], ["Y", 0.4347, 0.2601, 0.8811], ["Y", 0.8513, 0.0295, 0.6224], ["Y", 0.1034, 0.5419, 0.815], ["Y", 0.1204, 0.929, 0.5547], ["O", 0.8658, 0.3923, 0.4678], ["O", 0.8669, 0.8764, 0.9812], ["O", 0.99, 0.2652, 0.9374], ["O", 0.0214, 0.0734, 0.5889], ["Y", 0.8264, 0.9142, 0.726], ["O", 0.2405, 0.2202, 0.8987], ["O", 0.7267, 0.6838, 0.609], ["O", 0.6656, 0.7033, 0.7872], ["O", 0.3, 0.0126, 0.563], ["O", 0.9063, 0.7801, 0.893], ["O", 0.7342, 0.4065, 0.5785], ["Hf", 0.8177, 0.3373, 0.8246], ["O", 0.3379, 0.9405, 0.9665], ["O", 0.6789, 0.6164, 0.8741], ["O", 0.8937, 0.5673, 0.5612], ["O", 0.8948, 0.8755, 0.7986], ["O", 0.4149, 0.9235, 0.6933], ["O", 0.4695, 0.3858, 0.6455], ["O", 0.5505, 0.3151, 0.8242], ["O", 0.361, 0.3007, 0.7313], ["O", 0.9517, 0.64, 0.7956], ["O", 0.2033, 0.6883, 0.7806], ["O", 0.6625, 0.9561, 0.7602], ["Y", 0.6043, 0.2832, 0.6093], ["O", 0.4135, 0.8073, 0.7709], ["Hf", 0.8178, 0.7513, 0.5606], ["O", 0.7713, 0.4317, 0.9589], ["Y", 0.2348, 0.0614, 0.8571], ["O", 0.7446, 0.468, 0.7901], ["O", 0.9162, 0.4344, 0.7083], ["O", 0.7074, 0.5928, 0.686], ["O", 0.621, 0.2501, 0.7301], ["O", 0.211, 0.1071, 0.7362], ["Y", 0.8161, 0.7214, 0.8354], ["Hf", 0.6067, 0.7334, 0.6541], ["Hf", 0.4256, 0.9043, 0.9123], ["O", 0.9714, 0.4025, 0.8429], ["O", 0.136, 0.1001, 0.9758], ["O", 0.2111, 0.6173, 0.6874], ["O", 0.4823, 0.4921, 0.7582], ["O", 0.0014, 0.5802, 0.647], ["O", 0.4274, 0.0658, 0.8899], ["O", 0.7741, 0.9208, 0.5673], ["Y", 0.7549, 0.8873, 0.9156], ["O", 0.473, 0.1247, 0.646], ["O", 0.2517, 0.1966, 0.494], ["Y", 0.5765, 0.0436, 0.7014], ["O", 0.4555, 0.0701, 0.7591], ["Y", 0.3554, 0.6287, 0.7408], ["O", 0.7643, 0.2315, 0.5069], ["Y", 0.3565, 0.9533, 0.6285], ["Y", 0.8221, 0.5116, 0.6333], ["O", 0.3404, 0.2105, 0.8165], ["O", 0.4821, 0.46, 0.8912], ["O", 0.7272, 0.3525, 0.6651]]}, "structure_after_r2scan": {"lattice_angstrom": [[11.361, 0.0, 0.0], [0.0, 11.361, 0.0], [0.0, 0.0, 31.519]], "sites_fractional": [["Ge", 0.9833, 0.9774, 0.4526], ["Ge", 0.2738, 0.2653, 0.4484], ["Ge", 0.9901, 0.4821, 0.4478], ["Ge", 0.25, 0.777, 0.4612], ["Ge", 0.4738, 0.9717, 0.4458], ["Ge", 0.7698, 0.2774, 0.4542], ["Ge", 0.482, 0.4864, 0.4699], ["Ge", 0.7657, 0.7664, 0.4521], ["Ge", 0.1241, 0.3677, 0.4044], ["Ge", 0.3765, 0.1239, 0.403], ["Ge", 0.1233, 0.873, 0.4051], ["Ge", 0.373, 0.6188, 0.4129], ["Ge", 0.6143, 0.3885, 0.41], ["Ge", 0.8743, 0.1253, 0.4083], ["Ge", 0.6192, 0.8632, 0.4047], ["Ge", 0.8743, 0.6251, 0.4064], ["Ge", 0.998, 0.2447, 0.3606], ["Ge", 0.2477, 0.9996, 0.3606], ["Ge", 0.9999, 0.7477, 0.361], ["Ge", 0.2494, 0.5025, 0.363], ["Ge", 0.5058, 0.2521, 0.3618], ["Ge", 0.7463, 0.9984, 0.3629], ["Ge", 0.4914, 0.74, 0.3619], ["Ge", 0.7477, 0.4986, 0.3622], ["Ge", 0.125, 0.125, 0.3154], ["Ge", 0.375, 0.375, 0.3154], ["Ge", 0.125, 0.625, 0.3154], ["Ge", 0.375, 0.875, 0.3154], ["Ge", 0.625, 0.125, 0.3154], ["Ge", 0.875, 0.375, 0.3154], ["Ge", 0.625, 0.625, 0.3154], ["Ge", 0.875, 0.875, 0.3154], ["Ge", 0.0, 0.0, 0.2703], ["Ge", 0.25, 0.25, 0.2703], ["Ge", 0.0, 0.5, 0.2703], ["Ge", 0.25, 0.75, 0.2703], ["Ge", 0.5, 0.0, 0.2703], ["Ge", 0.75, 0.25, 0.2703], ["Ge", 0.5, 0.5, 0.2703], ["Ge", 0.75, 0.75, 0.2703], ["Ge", 0.125, 0.375, 0.2253], ["Ge", 0.375, 0.125, 0.2253], ["Ge", 0.125, 0.875, 0.2253], ["Ge", 0.375, 0.625, 0.2253], ["Ge", 0.625, 0.375, 0.2253], ["Ge", 0.875, 0.125, 0.2253], ["Ge", 0.625, 0.875, 0.2253], ["Ge", 0.875, 0.625, 0.2253], ["Ge", 0.0, 0.25, 0.1802], ["Ge", 0.25, 0.0, 0.1802], ["Ge", 0.0, 0.75, 0.1802], ["Ge", 0.25, 0.5, 0.1802], ["Ge", 0.5, 0.25, 0.1802], ["Ge", 0.75, 0.0, 0.1802], ["Ge", 0.5, 0.75, 0.1802], ["Ge", 0.75, 0.5, 0.1802], ["Ge", 0.125, 0.125, 0.1352], ["Ge", 0.375, 0.375, 0.1352], ["Ge", 0.125, 0.625, 0.1352], ["Ge", 0.375, 0.875, 0.1352], ["Ge", 0.625, 0.125, 0.1352], ["Ge", 0.875, 0.375, 0.1352], ["Ge", 0.625, 0.625, 0.1352], ["Ge", 0.875, 0.875, 0.1352], ["Ge", 0.9979, 0.0062, 0.092], ["Ge", 0.2528, 0.2483, 0.09], ["Ge", 0.0001, 0.4973, 0.0876], ["Ge", 0.2519, 0.7483, 0.0891], ["Ge", 0.5017, 0.9985, 0.088], ["Ge", 0.751, 0.2514, 0.0897], ["Ge", 0.4926, 0.5075, 0.0906], ["Ge", 0.7475, 0.7526, 0.0885], ["Ge", 0.1269, 0.3663, 0.0432], ["Ge", 0.3837, 0.1333, 0.043], ["Ge", 0.1261, 0.8846, 0.0497], ["Ge", 0.3779, 0.631, 0.0398], ["Ge", 0.6184, 0.3787, 0.049], ["Ge", 0.885, 0.1351, 0.0437], ["Ge", 0.6139, 0.8656, 0.04], ["Ge", 0.8793, 0.6314, 0.0424], ["Ge", 0.0351, 0.2214, 0.9923], ["Ge", 0.2418, 0.0146, 0.0047], ["Ge", 0.985, 0.7893, 0.0033], ["Ge", 0.2659, 0.4777, 0.0016], ["Ge", 0.4926, 0.2802, 0.9961], ["Ge", 0.7661, 0.9921, 0.0066], ["Ge", 0.5098, 0.726, 0.9804], ["Ge", 0.7297, 0.5134, 0.0055], ["O", 0.7082, 0.3683, 0.8818], ["O", 0.496, 0.1856, 0.5566], ["O", 0.1359, 0.3337, 0.6661], ["O", 0.864, 0.8822, 0.466], ["Y", 0.0479, 0.7524, 0.6617], ["O", 0.9485, 0.9193, 0.668], ["Hf", 0.3007, 0.9491, 0.7459], ["O", 0.3746, 0.3707, 0.4681], ["O", 0.6817, 0.8725, 0.8536], ["O", 0.3727, 0.6123, 0.836], ["Hf", 0.5707, 0.8462, 0.8035], ["O", 0.6604, 0.8615, 0.6797], ["Y", 0.0819, 0.6138, 0.5491], ["O", 0.9202, 0.7339, 0.7208], ["O", 0.1499, 0.8735, 0.714], ["O", 0.1941, 0.5143, 0.9553], ["O", 0.0746, 0.5228, 0.49], ["O", 0.5716, 0.8449, 0.9451], ["Y", 0.7732, 0.2375, 0.9282], ["Hf", 0.2916, 0.7683, 0.8299], ["O", 0.2056, 0.9165, 0.8024], ["O", 0.5632, 0.2634, 0.946], ["O", 0.9545, 0.3264, 0.5863], ["O", 0.199, 0.809, 0.6199], ["O", 0.9664, 0.0162, 0.7503], ["O", 0.1237, 0.4364, 0.7561], ["O", 0.1433, 0.681, 0.8651], ["O", 0.4448, 0.8457, 0.8516], ["Hf", 0.4674, 0.2277, 0.7748], ["O", 0.0797, 0.1839, 0.8311], ["Y", 0.3162, 0.242, 0.6659], ["O", 0.9554, 0.1737, 0.6715], ["Hf", 0.0641, 0.8132, 0.8978], ["O", 0.0735, 0.7774, 0.9584], ["O", 0.8364, 0.2245, 0.7752], ["Y", 0.6621, 0.0744, 0.5382], ["O", 0.7334, 0.7144, 0.5029], ["O", 0.0461, 0.0082, 0.5003], ["O", 0.1857, 0.425, 0.8647], ["O", 0.6196, 0.6021, 0.9736], ["O", 0.2326, 0.2456, 0.5929], ["Y", 0.1864, 0.2572, 0.7744], ["O", 0.4053, 0.6988, 0.9384], ["O", 0.4568, 0.6202, 0.6818], ["O", 0.2233, 0.5564, 0.5832], ["O", 0.7531, 0.0772, 0.6919], ["O", 0.742, 0.056, 0.9547], ["Y", 0.3137, 0.6457, 0.6288], ["O", 0.4608, 0.7815, 0.6182], ["Hf", 0.0658, 0.2144, 0.6173], ["Hf", 0.8404, 0.3854, 0.5453], ["Hf", 0.7945, 0.2394, 0.7114], ["O", 0.3633, 0.8819, 0.4698], ["O", 0.1747, 0.7665, 0.5097], ["Hf", 0.0635, 0.0353, 0.697], ["O", 0.974, 0.775, 0.5744], ["O", 0.5549, 0.0299, 0.4863], ["Y", 0.5453, 0.5121, 0.8213], ["O", 0.1844, 0.0855, 0.6513], ["Hf", 0.3245, 0.1663, 0.549], ["O", 0.3798, 0.381, 0.9806], ["Y", 0.5484, 0.4393, 0.701], ["Y", 0.8116, 0.5776, 0.7449], ["Y", 0.9204, 0.055, 0.8194], ["Hf", 0.0714, 0.4701, 0.6941], ["Y", 0.3016, 0.5587, 0.9011], ["O", 0.7172, 0.1439, 0.5978], ["O", 0.0363, 0.9709, 0.8716], ["Hf", 0.0809, 0.2949, 0.8825], ["O", 0.247, 0.8674, 0.888], ["Y", 0.0406, 0.8027, 0.7712], ["O", 0.8248, 0.1736, 0.8647], ["Hf", 0.6256, 0.488, 0.9171], ["Y", 0.4175, 0.2529, 0.8827], ["Y", 0.8349, 0.0203, 0.624], ["Y", 0.0888, 0.5339, 0.8171], ["Y", 0.1061, 0.9224, 0.5574], ["O", 0.8745, 0.3913, 0.4735], ["O", 0.8607, 0.8754, 0.9835], ["O", 0.9799, 0.263, 0.9405], ["O", 0.0034, 0.0666, 0.591], ["Y", 0.8104, 0.9035, 0.7279], ["O", 0.2241, 0.2124, 0.9002], ["O", 0.7168, 0.6727, 0.6105], ["O", 0.6523, 0.6978, 0.7892], ["O", 0.2847, 0.0066, 0.5648], ["O", 0.8904, 0.7745, 0.8957], ["O", 0.7079, 0.4029, 0.5826], ["Hf", 0.8016, 0.3286, 0.8268], ["O", 0.3273, 0.9389, 0.9682], ["O", 0.6627, 0.6054, 0.876], ["O", 0.881, 0.5543, 0.5556], ["O", 0.8792, 0.867, 0.8015], ["O", 0.3959, 0.9142, 0.695], ["O", 0.4495, 0.372, 0.6488], ["O", 0.5332, 0.3075, 0.8258], ["O", 0.3503, 0.2925, 0.7343], ["O", 0.9358, 0.6311, 0.7983], ["O", 0.1888, 0.6787, 0.7824], ["O", 0.6491, 0.9497, 0.7629], ["Y", 0.5834, 0.2691, 0.6131], ["O", 0.3978, 0.7986, 0.7727], ["Hf", 0.8031, 0.7415, 0.5609], ["O", 0.7619, 0.4272, 0.9601], ["Y", 0.2205, 0.0533, 0.8586], ["O", 0.7285, 0.4606, 0.7931], ["O", 0.8971, 0.4245, 0.7096], ["O", 0.6894, 0.5814, 0.6883], ["O", 0.6066, 0.2368, 0.7332], ["O", 0.1977, 0.0995, 0.7364], ["Y", 0.8002, 0.7128, 0.8384], ["Hf", 0.5927, 0.7212, 0.6546], ["Hf", 0.4122, 0.8974, 0.9139], ["O", 0.955, 0.3936, 0.8446], ["O", 0.1283, 0.101, 0.9793], ["O", 0.1943, 0.6075, 0.6881], ["O", 0.465, 0.4952, 0.7599], ["O", 0.9822, 0.5714, 0.6496], ["O", 0.4133, 0.0596, 0.8918], ["O", 0.7567, 0.911, 0.5693], ["Y", 0.7437, 0.8871, 0.9172], ["O", 0.4594, 0.1147, 0.6485], ["O", 0.2392, 0.1926, 0.4953], ["Y", 0.5603, 0.0301, 0.7038], ["O", 0.4394, 0.056, 0.762], ["Y", 0.3386, 0.6266, 0.7402], ["O", 0.7508, 0.2366, 0.5083], ["Y", 0.3436, 0.9437, 0.6293], ["Y", 0.8054, 0.4979, 0.6377], ["O", 0.3244, 0.2008, 0.8185], ["O", 0.4661, 0.4513, 0.8939], ["O", 0.707, 0.3405, 0.668]]}, "definitions": "The barrier for holes is the channel's valence edge less the insulator's, and that for electrons is the insulator's conduction edge less the channel's. By our own rule, the glass's valence edge passes over one filled level for every 20 anions, which in oxides usually puts it 0.2 to 0.7 eV under the highest, and with nitrogen can put it further. Its conduction edge passes over up to as many empty levels that are spread over fewer than ten atoms.", "run_times": ["r²SCAN and HSE06 on the channel's crystal in our DFT code (8 atoms): 44 s on 16 vCPUs (Intel Xeon).", "melt, quench and vibrations of the glass with PET-MAD, 6 runs (100 atoms): 817 to 2,435 s each on 4 vCPUs (AMD EPYC, Intel Xeon).", "r²SCAN relaxation of the glass in our DFT code, 6 runs (100 atoms): 162 to 617 s each on 16 vCPUs (AMD EPYC, Intel Xeon).", "levels of the glass in our DFT code, once with HSE06 and twice with dielectric-dependent PBE0, 6 runs (100 atoms): 438 to 1,400 s each on 16 vCPUs (AMD EPYC, Intel Xeon).", "melt and quench of the insulator on the channel with PET-MAD, 10 runs (220 atoms): 492 to 1,293 s each on 16 vCPUs (AMD EPYC, Intel Xeon).", "r²SCAN relaxation of the stack in our DFT code, 10 runs (220 atoms): 246 to 796 s each on 16 vCPUs (AMD EPYC, Intel Xeon)."]}